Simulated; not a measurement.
{"formula": "Ta2Fe5AlB2", "space_group": "P4/mbm", "property": "relaxed structure and formation energy", "method": {"name": "r²SCAN", "program": "dft", "known_error": "On alloys and other crystals with few anions or none in our tests, it missed measured formation enthalpies by 0.05 eV per atom and volumes by 1.5% on average. Its competing phases and elements may have used any of our builds. Put on one zero, their energies agreed within 0.13 meV per atom in nine of ten, but about one magnetic run in fifty ended in another state."}, "notes": ["A learned potential took the relaxation's first steps, and DFT finished it. No distortion of lower symmetry was looked for, except any that an order of spins or orbitals brings, so the crystal may be unstable against one.", "The values with spin–orbit coupling rest on a further run, with no atom moved and the spins started along c. All the others leave it out.", "The hull is built from a list of measured and predicted phases of these elements, in the same method. Most of those were relaxed by a learned potential and then loosely by DFT, which in a few left the potential's cell as it was.", "In our tests the cohesive energies of 22 transition metals missed by 0.4 eV per atom on average, and a compound carries its elements' errors in proportion.", "The states at the Fermi level are averaged over about 0.1 eV.", "A label such as Fe1 counts that element's sites, in the structure's order.", "Our list of phases has no other structure of this formula, so none was compared.", "r²SCAN puts the magnetic metals Cr, Fe and Co too low in energy beside many of their compounds, so one that has been made can seem unstable, most of all where that element is among its competing phases. In our tests, the formation energies of CoSb, Co₂P, Zr₂Co, HfCo₂, FeGe, FeSi and Cr₃Si lay about 0.1 to 0.2 eV per atom above measured ones, but those of Pt's alloys with Cr or Fe (CrPt₃, FePt, FePt₃ and Fe₃Pt) lay about as far below."], "caution": "Some of these results are doubtful; see the notes after them.", "structure": {"cell": {"a": 8.608, "c": 2.899}, "sites": [["Ta", "4g", 0.1775, 0.6775, 0], ["Fe", "2c", 0, 0.5, 0.5], ["Fe", "8j", 0.0681, 0.2201, 0.5], ["Al", "2a", 0, 0, 0], ["B", "4g", 0.3785, 0.8785, 0]], "relaxed_in": "r²SCAN", "before_relaxation": {"source": "a calculated one from the Alexandria database", "space_group": "P4/mbm", "cell": {"a": 8.665, "c": 2.921}, "sites": [["Ta", "4g", 0.1773, 0.6773, 0], ["Fe", "2c", 0, 0.5, 0.5], ["Fe", "8j", 0.0679, 0.2195, 0.5], ["Al", "2a", 0, 0, 0], ["B", "4g", 0.3786, 0.8786, 0]]}}, "values": {"formation_energy_eV_per_atom": -0.3, "energy_above_hull_meV_per_atom": 138, "cohesive_energy_eV_per_atom": 5.82, "band_gap_eV": 0.0, "states_at_fermi_level_per_eV_per_atom": 0.34, "unenhanced_sommerfeld_coefficient_mJ_per_K2_per_mol_of_atoms": 0.81, "density_g_per_cm3": 10.66, "volume_Å3_per_atom": 10.74, "magnetic_order": "ferromagnetic", "kind_of_order_is_decided_in_this_method": false, "net_moment_μB_per_formula_unit": 0.2, "formation_energy_with_spin_orbit_eV_per_atom": -0.302, "band_gap_with_spin_orbit_eV": 0.0, "states_at_fermi_level_with_spin_orbit_per_eV_per_atom": 0.35, "dimensions_of_bonding": 3, "is_polar": false, "nearest_neighbours_Å": {"Fe–B": 2.04, "Ta–B": 2.45, "Fe–Al": 2.46}, "neighbours": {"Ta": "3 B (1 at 2.45 and 2 at 2.62 Å), 10 Fe (2 at 2.60, 4 at 2.65 and 4 at 2.71 Å), 2 Ta at 2.90 Å and 2 Al at 3.17 Å", "Fe1": "4 B at 2.07 Å, 6 Fe (4 at 2.48 and 2 at 2.90 Å) and 4 Ta at 2.60 Å", "Fe2": "2 B at 2.04 Å (90° apart), 2 Al at 2.46 Å, 6 Fe at 2.48 to 2.90 Å and 4 Ta (2 at 2.65 and 2 at 2.71 Å)", "Al": "8 Fe at 2.46 Å, 2 Al at 2.90 Å and 4 Ta at 3.17 Å", "B": "6 Fe (4 at 2.04 and 2 at 2.07 Å) and 3 Ta (1 at 2.45 and 2 at 2.62 Å)"}, "lowest_mixture_of_other_formulas": [{"formula": "Ta2FeB2", "space_group": "P4/mbm", "share_of_atoms": 0.5, "formation_energy_eV_per_atom": -0.717}, {"formula": "Fe5Al", "space_group": "C2/m", "share_of_atoms": 0.3, "formation_energy_eV_per_atom": -0.138, "structure_is_by_analogy": true}, {"formula": "Fe3Al", "space_group": "R-3m", "share_of_atoms": 0.2, "formation_energy_eV_per_atom": -0.188, "structure_is_from": "our own calculations"}], "energy_above_that_mixture_meV_per_atom": 138}, "notes_on_the_results": {"notes": ["The formation energy is relative to bcc Ta, ferromagnetic bcc Fe, fcc Al and α-rhombohedral B.", "The relaxed crystal is itself among the listed phases, one from Alexandria.", "The magnetic order is undecided, since the lowest states are too close to rank with confidence. DFT often gives a metal weak moments that the real one lacks, so this one's may not be real."]}, "run_times": {"relaxation_and_ground_state": ["The learned potential PET-OMat, first guess at the structure, which DFT may not use (20 atoms): 7 s on 4 vCPUs (Intel Xeon).", "r²SCAN single point, 4 runs (20 atoms): from 20 s (224 k-points, light settings) to 44 s (384 k-points) on 4 vCPUs (Intel Xeon), summing to 2.0 min.", "r²SCAN single point, 17 runs (spin-polarised): from 10 s (20 atoms, 224 k-points, light settings) to 1.8 min (40 atoms, 128 k-points, light settings) on 16 vCPUs, summing to 8.6 min.", "r²SCAN relaxation, 6 runs (20 atoms, spin-polarised): from 25 s (162 k-points, 5 steps) to 2.1 min (144 k-points, 10 steps) on 16 vCPUs, summing to 5.8 min.", "r²SCAN single point with band energies (20 atoms, 384 k-points, bands at 133 k-points, spin-polarised): 24 s on 16 vCPUs (AMD EPYC).", "r²SCAN single point with density of states, 2 runs (20 atoms, 108 k-points, 864-point k-mesh for the density of states, spin-polarised): 15 to 48 s each on 16 vCPUs.", "r²SCAN+SOC single point with density of states (20 atoms, 108 k-points, 864-point k-mesh for the density of states): 77 s on 16 vCPUs (AMD EPYC).", "Together these used 4.7 vCPU-hours."]}}